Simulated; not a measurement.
{"formula": "KNaIrF6", "space_group": "P312", "property": "band gap", "method": {"name": "HSE06, without phonons or spin–orbit coupling", "program": "The DFT code (and the DFT code for the ground state's spin–orbit coupling)", "known_error": "In our one test on a magnet of a 4d or 5d metal HSE06's gap was about 2 eV wider than the measured one, and in 44 magnetic insulators of 3d metals it missed by 0.7 eV on average."}, "notes": ["The least direct gap is taken within one spin.", "Spin–orbit coupling, which is left out, may change this gap.", "An atomic sphere holds only a third to three quarters of a 4d or 5d ion's spin.", "The remaining notes are on the crystal's structure and ground state.", "The magnetic orders were compared without spin–orbit coupling, which is strong on Ir, and can change which is lowest.", "r²SCAN can choose the wrong magnetic order, or give one to a crystal that really has none."], "caution": "The crystal's structure or ground state is in some doubt; see the notes after the results.", "structure": {"cell": {"a": 5.664, "c": 5.499}, "sites": [["K", "1a", 0, 0, 0], ["Na", "1d", "1/3", "2/3", 0.5], ["Ir", "1f", "2/3", "1/3", 0.5], ["F", "6l", 0.3858, 0.046, 0.6995]], "relaxed_in": "r²SCAN", "starting_structure": "a calculated one from the Alexandria database"}, "values": {"band_gap_eV": 2.14, "gap_type": "indirect", "valence_top_at": "M", "conduction_bottom_at": "Γ", "least_direct_gap_eV": 2.19, "least_direct_gap_at": "Γ", "band_gap_with_spin_orbit_eV": null, "sizes_of_the_largest_moments_within_atomic_spheres_μB": {"Ir": 0.55}}, "ground_state": {"method": "r²SCAN", "program": "The DFT code, and the DFT code for spin–orbit coupling, in r²SCAN's locally collinear form", "energy_above_hull_meV_per_atom": 22, "band_gap_eV": 0.53, "band_gap_with_spin_orbit_eV": 0.84, "magnetic_order": "ferromagnetic", "kind_of_order_is_decided_in_this_method": false}, "notes_on_the_results": {"notes": ["Both edges belong to the minority spin.", "HSE06 with spin–orbit coupling isn't set up here for magnets. The change that the coupling makes in r²SCAN would leave a gap of 2.45 eV, but what it does to this partly filled shell there needn't hold in HSE06.", "The remaining notes are on the crystal's structure and ground state.", "The magnetic order is undecided, since the lowest states are too close to rank with confidence.", "The gap depends on the order: in r²SCAN and on the same k-points, another state, with opposed spins and no net moment, has a gap that is 0.09 eV wider.", "Spin–orbit coupling takes the ground state's largest spin moment from 0.53 to 0.07 μB.", "The two runs' gaps are 0.86 eV with the coupling and 0.55 eV without it, and the gap that is given adds that change to the ground state's own.", "With spin–orbit coupling, Ir's spin density can point many ways within each atom, and r²SCAN has no unique form for that. The run with it takes the locally collinear form, which follows the spin's direction at each point. The gap and Ir's spin can depend strongly on that choice, and on the code. The projected form, which is the DFT code's default and takes only the spin along one axis, tends to give narrower gaps, and the multicollinear form wider ones. None is known to be the most accurate."]}, "run_times": {"this_property": ["HSE06 single point (9 atoms, 4×4×4 k-mesh, spin-polarised): 37 s on 16 vCPUs (Intel Xeon)."]}}